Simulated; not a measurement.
{"formula": "Mn5FeGe3", "space_group": "P6_3/mcm", "property": "magnetic ground state among collinear orders", "method": {"name": "r²SCAN", "program": "dft", "known_error": "On metals of V to Ni other than oxides and halides in our tests, it told rightly whether a magnet has a net moment or is an antiferromagnet in 82 of 96, made strong magnets' net moments 14% too large on average, and gave moments to 13 of 22 that have no magnetic order. Its competing phases and elements may have used any of our builds. Put on one zero, their energies agreed within 0.13 meV per atom in nine of ten, but about one magnetic run in fifty ended in another state."}, "notes": ["The moments are spins alone, and a site's is that within a sphere whose radius is about 0.4 of its atom's shortest bond.", "A label such as Mn1 counts that element's sites, in the structure's order.", "r²SCAN puts the magnetic metals Cr, Fe and Co too low in energy beside many of their compounds, so one that has been made can seem unstable, most of all where that element is among its competing phases.", "Plain r²SCAN's moments in the antiferromagnetic metals that we tested were about right where the measured ones are large, but 1 to 2 μB too high where those are about 2 μB or less. Plain r²SCAN also gives moments, small or large, to many metals that have no magnetic order.", "r²SCAN's large moments on Mn made several metals' volumes over 5% too large in our tests."], "caution": "Some of these results are doubtful; see the notes after them.", "values": {"magnetic_order": "antiferromagnetic", "kind_of_order_is_decided_in_this_method": false, "net_moment_μB_per_formula_unit": 0.0, "site_moments_μB": {"Mn1": [3.51, -3.51], "Mn2": [3.25, -3.25, 3.18, -3.18], "Fe": [2.7, -2.7], "Ge": [0.13, -0.13, 0.05, -0.05]}, "list_of_orders": [{"order": "parallel spins", "energy_meV_per_magnetic_atom": 0}, {"order": "spins opposed in none of the Mn1–Mn1 pairs at 2.63 Å, none of the Fe–Mn2 pairs at 2.66 Å and half of the Mn1–Mn2 pairs at 2.85 Å", "energy_meV_per_magnetic_atom": 0.2}, {"order": "the ground state's order (spins opposed in none of the Mn1–Mn1 pairs at 2.63 Å, none of the Fe–Mn2 pairs at 2.66 Å and 1/3 of the Mn1–Mn2 pairs at 2.85 Å)", "energy_meV_per_magnetic_atom": 2.2}, {"order": "spins opposed in all of the Mn1–Mn1 pairs at 2.63 Å, none of the Fe–Mn2 pairs at 2.66 Å and half of the Mn1–Mn2 pairs at 2.85 Å", "energy_meV_per_magnetic_atom": 45}, {"order": "Fe opposed to Mn (spins opposed in none of the Mn1–Mn1 pairs at 2.63 Å, all of the Fe–Mn2 pairs at 2.66 Å and none of the Mn1–Mn2 pairs at 2.85 Å)", "energy_meV_per_magnetic_atom": 59}]}, "structure": {"cell": {"a": 7.381, "c": 5.276}, "sites": [["Mn", "4d", "1/3", "2/3", 0], ["Mn", "6g", 0.3006, 0, 0.25], ["Fe", "2b", 0, 0, 0], ["Ge", "6g", 0.642, 0, 0.25]], "relaxed_in": "r²SCAN", "starting_structure": "a calculated one from the Alexandria database"}, "ground_state": {"method": "r²SCAN", "program": "dft", "energy_above_hull_meV_per_atom": 69}, "notes_on_the_results": {"notes": ["By their coarse meshes of k-points, the list's energies can be several meV off.", "The magnetic order is undecided, since the lowest states are too close to rank with confidence. One of them has a net moment of 12.1 μB per formula unit, and the values are for another. Spins are parallel out to 2.64 Å, and opposed in 1/3 of the Mn1–Mn2 pairs at 2.91 Å and in none of the Mn2–Mn2 pairs at 3.45 Å. The spins form (100) layers 2.0 to 2.3 Å apart, three up and three down.", "This is the lowest state found from 12 collinear starts. The list's distances and energies, per Mn or Fe atom, are from rougher runs with fewer k-points, on the structure relaxed from parallel spins. With the two compared states relaxed and with the full k-points, this state lies 8.4 meV per Mn or Fe atom below parallel spins. The list leaves out further states, from +8.2 up.", "In its magnetic order, a distortion strains the crystal by up to 0.5% and shifts atoms by up to 0.04 Å, which is averaged out in the structure that is given."]}}